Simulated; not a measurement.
{"formula": "Fe3Al", "space_group": "Fm-3m", "property": "shifts of the vibrations at Γ with pressure", "method": {"name": "harmonic modes at Γ, from force constants by displacements in r²SCAN, in cells with 2% less and more volume, with the shape and atoms relaxed, in the same magnetic order", "program": "The DFT code, with our own scripts for the modes and their slopes", "known_error": "In our only test on a metal, Sb, the slope was nearly twice the measured one, while in 14 insulators without moments, half of 62 measured slopes, all under 10 cm⁻¹ per GPa, were met within 0.4."}, "notes": ["A Grüneisen parameter is −d ln ν/d ln V, and a slope is that times the frequency over the bulk modulus, both at zero pressure and 0 K.", "In our tests, two codes' Grüneisen parameters differed by up to 0.15 for lines above 170 cm⁻¹, and mostly by up to 0.4 for those from 90 to 150, and none under 90 was compared.", "The k-points can move a metal's low modes far: in our tests a denser mesh raised one by half in one metal, and made a large imaginary one real in another.", "Wavevectors q are in the reciprocal axes of the conventional cell.", "The remaining notes are on the crystal's structure and ground state.", "A real form can lie above another if it is made at high pressure or temperature. DFT can also misrank two forms, as r²SCAN puts rutile above anatase, and hcp Co above bcc.", "r²SCAN puts the magnetic metals Cr, Fe and Co too low in energy beside many of their compounds, so one that has been made can seem unstable, most of all where that element is among its competing phases.", "r²SCAN can give a metal moments that are too large, or that the real one lacks, and can choose the wrong order."], "caution": "Some of these results are doubtful; see the notes after them.", "values": {"highest_mode_slope_cm-1_per_GPa": 3.3, "highest_mode_gruneisen_parameter": 1.4, "least_gruneisen_parameter_of_modes_from_50_cm-1": 1.4, "modes": [{"frequency_cm-1": 182, "symmetry": "T2g", "allowed_in": "Raman", "gruneisen_parameter": 2.4, "slope_cm-1_per_GPa": 2.9, "kinetic_energy_and_motion": "Fe 100%"}, {"frequency_cm-1": 246, "symmetry": "T1u", "allowed_in": "infrared", "gruneisen_parameter": 1.81, "slope_cm-1_per_GPa": 3.0, "kinetic_energy_and_motion": "Fe 83%, Al 17%"}, {"frequency_cm-1": 356, "symmetry": "T1u", "allowed_in": "infrared", "gruneisen_parameter": 1.4, "slope_cm-1_per_GPa": 3.3, "kinetic_energy_and_motion": "Al 69%, Fe 31%"}], "bulk_modulus_GPa": 150}, "measured": ["Measured: bulk modulus 147 GPa (sound velocities).", "Measured: bulk modulus 136 GPa (298 K, isothermal)."], "structure": {"cell": {"a": 5.785}, "sites": [["Fe", "4a", 0, 0, 0], ["Fe", "8c", 0.25, 0.25, 0.25], ["Al", "4b", 0.5, 0.5, 0.5]], "relaxed_in": "r²SCAN", "starting_structure": "a calculated one from the Materials Project"}, "ground_state": {"method": "r²SCAN", "program": "dft", "energy_above_hull_meV_per_atom": 46, "magnetic_order": "ferromagnetic"}, "notes_on_the_results": {"notes": ["If it's really a metal, free electrons largely hide the infrared lines.", "Its harmonic spectrum, by frozen waves, has a mode of 51i cm⁻¹ at q = (1/2, 1/2, 0), so the crystal may distort at 0 K, and all of this is for the undistorted structure. r²SCAN can invent an imaginary mode in a magnetic metal: in our test it gave a stable ferromagnet (hcp Co) a large one, in two programs.", "The remaining notes are on the crystal's structure and ground state.", "The crystal lies 46 meV per atom above another structure of this formula, one from our own calculations in space group R-3m."]}, "run_times": {"this_property": ["r²SCAN relaxation in a fixed cell, 3 runs (4 atoms, 16×16×16 k-mesh, spin-polarised, 1 step): 6 to 7 s each on 16 vCPUs (AMD EPYC), summing to 20 s.", "r²SCAN finite-difference Γ-point phonons with their ground state, 3 runs (4 atoms, 16×16×16 k-mesh, spin-polarised): 73 to 79 s each on 16 vCPUs (AMD EPYC), summing to 3.8 min.", "Together these used 66 vCPU-minutes."]}}